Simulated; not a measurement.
{"formula": "Bi12TiO20", "space_group": "I23", "property": "point defect", "of": {"defect": "interstitial Ti"}, "method": {"name": "r²SCAN supercell at one k-point, searched from several starting structures in PBEsol, corrected for its size, and set against HSE06's band edges", "program": "VASP 6.6.1, with our DFT code for the band edges and the permittivity, and pydefect 0.10.1 for the correction", "known_error": "This sort of defect wasn't checked systematically, but donors' levels deeper than 0.1 eV were 0.4 eV from measured ones on average, and anion vacancies' 0.6 eV; formation energies were 0.5 eV off for Schottky and Frenkel pairs, nearly all in halides, and a like calculation of neutral oxygen vacancies was 0.8 eV off."}, "notes": ["The band edges are HSE06's, by our DFT code, 3.5 eV apart. Aligned by the mean electrostatic potential, HSE06's valence-band top lies 0.49 eV below r²SCAN's, and its conduction-band bottom 0.21 eV above r²SCAN's, whose gap is 2.83 eV with the supercell's settings. These values leave out spin–orbit coupling, which narrows the ground state's gap by 0.29 eV. Unless it is said below, a deep level stays put while those edges move, so its depth changes by that edge's shift.", "Each charge's spin was chosen at a k-point that splits degenerate levels, and in PBEsol unless another came close there, so a higher one may be the true one. Only its likeliest places were calculated, so a lower one may have been missed. Only the nearest neighbours are listed, so longer bonds may be left out.", "The remaining notes are on the crystal's structure and ground state.", "With spin–orbit coupling a gap in r²SCAN is usually too narrow, so it needn't be nearer the real one than the gap without."], "caution": "Some of these results are doubtful; see the notes after them.", "structure": {"cell": {"a": 10.216}, "sites": [["Bi", "24f", 0.0159, 0.1769, 0.3189], ["Ti", "2a", 0, 0, 0], ["O", "8c", 0.1932, 0.1932, 0.1932], ["O", "8c", 0.3967, 0.3967, 0.3967], ["O", "24f", 0.0125, 0.3667, 0.7479]], "relaxed_in": "r²SCAN", "starting_structure": "a calculated one from the Materials Project"}, "values": {"stable_charges": null, "transition_levels": null, "formation_energy_with_fermi_level_at_valence_band_top_eV": null, "formation_energy_with_fermi_level_in_mid_gap_eV": null}, "ground_state": {"method": "r²SCAN", "program": "our DFT code", "energy_above_hull_meV_per_atom": 0, "magnetic_order": "none"}, "notes_on_the_results": {"notes": ["Charges from +4 to −2 were calculated, in a supercell of 66 atoms whose images lie 10.2 Å apart. There, at one mean-value k-point, away from Γ, VASP relaxed 14 defect structures with PBEsol, and then, with r²SCAN, the best at each charge that the defect held. A relaxation stops, often at its first step in the second functional, once it is predicted to gain under 4 meV more in the first or 8 meV in the second, and that gain is counted. One that runs out of steps may have up to 50 meV left. The size correction (after Kumagai and Oba) uses a static permittivity of 42.", "The defect's levels aren't settled, since at a charge of −2 the whole cell rearranged. Started from the same rearrangement, the perfect supercell gains nothing that matters in PBEsol, so the rearrangement is the defect's own, and reaches too far for this cell.", "The study goes on without counting those runs of the defect, so none of the numbers below is settled. That leaves no calculated state at a charge of −2, though one there may be stable. It may lie far lower, so any formation energy below may be far too high, and any charge beyond those that were calculated is a guess. As the Fermi level rises through the gap, the defect's charge goes from +4 to +3, then +2, then +1, then −1. (+4/+3) lies 1.78 eV above the valence-band top and 1.75 eV below the conduction-band bottom. (+3/+2) lies 2.09 eV above the valence-band top and 1.44 eV below the conduction-band bottom. (+2/+1) lies 3.25 eV above the valence-band top and 0.28 eV below the conduction-band bottom. (+1/−1) isn't settled: at a charge of 0, a further electron may well be held like the one before it, but this method can't show by how much. The charge of −1 may not be stable at all, since the state at a charge of 0 may lie lower.", "At a charge of +4, it has 4 O at 1.79 to 1.91 Å, and 2 O atoms have moved 0.7 to 0.8 Å towards it. At a charge of +3, with one unpaired electron and 64% of the atoms' spin on one Bi, it has 4 O at 1.74 to 1.85 Å, and one O atom has moved 2.6 Å off its site. At a charge of +2, it has 4 O at 1.74 to 1.85 Å, and one O atom has moved 2.8 Å off its site. At a charge of +1, with one unpaired electron and 43% of the atoms' spin on two Bi, it has 4 O at 1.75 to 1.84 Å, and one O atom has moved 2.8 Å off its site. At a charge of −1, with one unpaired electron and 39% of the atoms' spin on one Bi and one Ti, it has 3 O at 1.84 to 1.89 Å, and one O atom has moved 1.1 Å off its site.", "Formation energy, not settled: 3.28 eV with the Fermi level in mid-gap (−3.77 eV at the valence-band top and 6.39 eV at the conduction-band bottom), under the conditions of growth that favour the defect most, with a chemical potential, counted from the element at 0 K, of −5.88 eV for Ti, in equilibrium with elemental Bi and solid Bi₄Ti₃O₁₂ from the Materials Project. Under the conditions that favour it least, it costs 2.42 eV more. Where the energy is below zero, the defect would form until it had moved the Fermi level.", "At a charge of +3 the defect can capture a hole from the valence-band top, which frees 1.78 eV. Its luminescence isn't settled, since its levels aren't, so these numbers are only for information. The atoms then rearrange, by 11.6 amu^½ Å in mass-weighted distance, and give 0.81 eV to phonons, so the emission peaks at 0.97 eV. An atom moves by 1.5 Å or more, so that distance is too long if a like site lies nearer. By the forces that set off that motion, the phonons' mean energy is 31 meV, and so the Huang–Rhys factor is 26. That makes the band 0.37 eV wide at half its height in the cold, and 0.51 eV at 300 K. The two states' parabolas cross 0.29 eV up, which is the classical barrier to capture without light. Any error in HSE06's gap passes into these energies.", "At a charge of −2 at least one starting structure didn't settle, or rearranged the whole cell, and is left out. Where Ti has a partly filled d or f shell, its levels are less sure, since r²SCAN misplaces such a shell.", "These further numbers aren't settled. A state at a charge of −2 isn't counted, since the whole cell rearranged. If it is counted, then by r²SCAN's own states, at +4, +3, +2, +1, 0, −1 and −2, (+1/−2) lies 0.27 eV below the conduction-band bottom, and (+1/0) lies 0.23 eV inside the conduction band.", "The remaining notes are on the crystal's structure and ground state.", "The ground state's band edges weren't searched for again with spin–orbit coupling, so its gap with that may be too wide.", "Without spin–orbit coupling, a wide gap in r²SCAN of an oxide of Bi is typically within about 10% of the measured edge of absorption."]}, "run_times": {"this_property": ["Our DFT code, r²SCAN single point (33 atoms, 5×5×5 k-mesh): 18 s on 16 vCPUs (AMD EPYC).", "Our DFT code, HSE06 single point with band energies (33 atoms, 3×3×3 k-mesh, bands at 2 k-points): 2.4 min on 16 vCPUs (AMD EPYC).", "Our DFT code, r²SCAN single point with band energies (33 atoms, 32 k-points, bands at 4 k-points): 29 s on 4 vCPUs (AMD EPYC).", "Our DFT code, r²SCAN DFPT Γ-point phonons, permittivity and Born charges with their ground state (33 atoms, 3×3×3 k-mesh, further k-points of its own for the field's response): 3.2 min on 16 vCPUs (AMD EPYC).", "pydefect, finite-size charge corrections, 21 runs: 2 to 3 s each on 4 vCPUs (AMD EPYC), summing to 47 s.", "Its runs, timed or not, include those on the perfect crystal, and any on an element, but not those behind its hull of competing phases."]}}